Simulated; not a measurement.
{"formula": "TaMn2Pd9", "space_group": "P4/mmm", "property": "Bader charges", "method": {"name": "r²SCAN, with Bader's analysis of the density", "program": "our DFT code", "known_error": "In our tests on over 100 crystals, our DFT code's and VASP's mean charges of an element differed by 0.01 e in the median, and by about 0.3 e at most, in perchlorates, where our DFT code's match a calculation with all the electrons."}, "notes": ["Sites are numbered by element in the order of the structure's list, and are given only where an element's atoms differ by 0.05 e or more.", "A Bader charge is not an oxidation state: in a salt it's usually smaller, and in an alloy it also counts how the atoms share the space.", "Our own script averages the atoms' charges, and gives any maximum of the density on a bond between two like atoms of a non-metal or metalloid to those atoms.", "Electrons between the atoms, as in an electride, count as an atom's unless the density has a maximum there.", "The values leave out spin–orbit coupling.", "The remaining notes are on the crystal's structure and ground state.", "r²SCAN can give a metal moments that are too large, or that the real one lacks, and can choose the wrong order."], "caution": "The crystal's structure or ground state is in some doubt; see the notes after the results.", "values": {"mean_charges_e": {"Ta": 1.66, "Mn": 0.95, "Pd": -0.39}, "charges_of_unlike_sites_e": {"Pd1": -0.46, "Pd2": -0.36, "Pd3": -0.36, "Pd4": -0.41}, "mean_basin_volumes_Å3": {"Ta": 12.6, "Mn": 11.1, "Pd": 16.1}}, "structure": {"cell": {"a": 3.916, "c": 11.741}, "sites": [["Ta", "1a", 0, 0, 0], ["Mn", "2g", 0, 0, 0.3386], ["Pd", "1c", 0.5, 0.5, 0], ["Pd", "2e", 0, 0.5, 0.5], ["Pd", "2h", 0.5, 0.5, 0.331], ["Pd", "4i", 0, 0.5, 0.1629]], "relaxed_in": "r²SCAN", "starting_structure": "a calculated one from the Alexandria database"}, "ground_state": {"method": "r²SCAN", "program": "our DFT code", "energy_above_hull_meV_per_atom": 16, "magnetic_order": "antiferromagnetic", "kind_of_order_is_decided_in_this_method": false}, "notes_on_the_results": {"notes": ["The remaining notes are on the crystal's structure and ground state.", "The magnetic order is undecided, since the lowest states are too close to rank with confidence."]}, "run_times": {"this_property": ["Our DFT code, r²SCAN single point with Bader charges (12 atoms, 486 k-points, spin-polarised): 61 s on 16 vCPUs (AMD EPYC)."]}}